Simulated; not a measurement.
{"material": "amorphous C₄₈B₄₂Si₁₀ at 2.847 g/cm³", "nominal_atomic_percent": {"B": 42.0, "C": 48.0, "Si": 10.0}, "how_its_cells_were_made": "Learned potentials (NEPs) cooled 6 melts of about 100 atoms (starting temperature 3900 to 4200 K) at 8.5 to 34 K/ps, at the stated density. Of several coolings of each, the amorphous one of lowest energy was annealed by the learned potential PET-MAD. The amorphous ones were 6 from the NEP fitted to PBEsol. VASP, in r²SCAN+rVV10 without spin, then relaxed each glass's atoms at 0 K. Springs hindered gas molecules from forming while it was hot. The density is an input. So fast a quench leaves far more dangling bonds than a real film has, and the composition may really crystallise or unmix.", "cell": "Number 6 of 6. One cell's values scatter about the glass's.", "atoms_in_the_cell": {"B": 42, "C": 48, "Si": 10}, "structure": {"method": "A learned potential's quench, last relaxed in r²SCAN+rVV10 by our DFT code.", "cubic_cell_side_angstrom": 9.145, "positions_angstrom": {"B": [[7.8, 5.37, 4.37], [1.05, 4.1, 8.82], [6.35, 8.63, 8.81], [8.72, 8.9, 2.36], [3.41, 7.36, 5.38], [3.66, 7.27, 3.55], [0.3, 0.38, 9.14], [1.93, 1.49, 8.93], [5.58, 5.32, 4.93], [3.85, 5.24, 3.04], [5.09, 1.32, 8.0], [1.35, 1.29, 4.34], [7.73, 4.93, 0.08], [4.06, 9.09, 8.99], [3.21, 7.99, 0.92], [2.69, 3.13, 1.68], [3.94, 5.44, 7.27], [6.26, 2.27, 4.74], [0.34, 6.21, 3.07], [6.13, 7.21, 4.11], [2.96, 0.51, 6.67], [4.67, 7.83, 7.21], [1.62, 8.17, 3.04], [3.09, 0.59, 2.04], [7.3, 6.61, 2.05], [3.57, 1.05, 4.84], [7.12, 1.15, 3.23], [4.77, 1.55, 2.96], [1.35, 4.0, 4.03], [8.72, 3.05, 4.35], [0.57, 2.34, 1.69], [5.53, 6.62, 0.3], [5.84, 8.68, 1.87], [1.5, 4.86, 2.6], [5.2, 3.36, 6.58], [9.09, 4.75, 1.98], [7.58, 7.62, 8.93], [5.49, 8.97, 5.06], [0.83, 1.04, 7.55], [2.25, 7.27, 7.75], [3.18, 2.98, 7.85], [3.6, 4.57, 4.85]], "C": [[6.59, 8.79, 6.16], [0.71, 7.61, 7.47], [9.07, 7.09, 6.37], [3.07, 8.24, 2.49], [0.43, 7.57, 2.29], [6.89, 3.63, 0.88], [6.59, 2.79, 6.13], [5.99, 1.06, 2.16], [2.56, 3.41, 4.72], [6.82, 6.24, 5.05], [1.64, 8.95, 4.35], [0.5, 3.44, 2.83], [7.24, 4.68, 7.54], [8.39, 4.31, 5.31], [2.9, 4.67, 1.95], [2.89, 0.53, 0.55], [7.36, 2.59, 3.67], [6.25, 7.83, 7.32], [2.67, 2.07, 4.06], [8.9, 0.98, 1.33], [2.25, 1.74, 7.32], [2.62, 4.42, 7.84], [8.97, 1.01, 6.36], [1.56, 2.8, 0.56], [0.12, 5.08, 0.44], [2.91, 6.03, 4.29], [7.98, 5.45, 2.85], [4.64, 2.74, 7.9], [4.77, 7.72, 4.52], [1.23, 4.39, 7.23], [0.35, 1.92, 5.24], [5.03, 8.08, 0.66], [5.06, 1.24, 4.52], [2.65, 8.8, 5.33], [4.65, 4.68, 6.01], [1.44, 5.63, 4.09], [9.06, 8.11, 8.59], [2.41, 6.97, 0.11], [6.5, 1.01, 8.53], [3.29, 2.02, 2.66], [5.2, 4.83, 3.49], [7.77, 8.92, 3.58], [6.75, 7.85, 2.82], [7.07, 6.34, 0.55], [7.52, 3.9, 6.39], [3.47, 6.88, 6.88], [4.77, 5.51, 8.77], [4.18, 0.13, 7.45]], "Si": [[0.7, 6.85, 0.62], [3.12, 5.35, 0.27], [7.1, 1.8, 0.88], [0.6, 5.47, 5.87], [8.3, 8.59, 5.41], [7.21, 1.22, 6.9], [1.53, 2.96, 6.16], [5.77, 4.06, 8.67], [6.64, 3.99, 2.65], [7.27, 6.41, 6.79]]}}, "density": {"method": "It's an input.", "g_per_cm3": 2.85}, "pressure": {"method": "The static pressure at that density, in r²SCAN+rVV10 by our DFT code.", "known_error": "It was within 1.5 GPa of VASP's in 19 films. It depends on the quench, and isn't a prediction of a deposited film's stress.", "caution": "Some of these results are doubtful; see the notes after them.", "gpa": 15.2, "notes_on_the_results": {"caution": ["At this density the quenched network is strongly compressed, so the values below aren't those of a film that is free of stress."]}}, "thermal_conductivity": {"method": "Calculated by the harmonic theory of Allen and Feldman, in r²SCAN+rVV10 without spin, by our plane-wave PAW DFT code. That relaxed the cell's atoms again at its volume, to 0.003 eV/Å, and found its force constants by perturbation theory, at 500 eV and the k-point (¼, ¼, ¼). They were interpolated to 4×4×4 wavevectors. The long-ranged forces of the Born charges are left out in this cell, where the filled and empty levels at that k-point, which may be a defect's, lie within 0.5 eV, and the levels there are smeared by 0.05 eV. A mode's diffusivity sums its couplings to the others by the heat flux, and we gave that sum's delta function a Gaussian's standard deviation of 2.3 meV, which is four spacings of the lower half of the modes. The modes have Bose–Einstein statistics, and the structure is frozen at every temperature. Anharmonicity, the long free paths of sound waves, any electrons' heat and a film's interfaces are left out.", "known_error": "It failed its check, and can read far too low. For 17 films of silicon nitride, silicon and carbon at room temperature, it gave a median 0.7 of the measured value, and 0.4 to 1.0 for eight in ten. It told them apart no better than one constant does. Hydrogenated silicon came out at a third of the measured value, and a bulk diamond-like carbon at under a tenth. Three carbon films read 0.8 to 1.5 at room temperature, and 0.4 to 0.9 at 100 K.", "cautions": ["Some of these results are doubtful; see the notes after them."], "at_300_k_w_per_m_k": 1.72, "along_x_y_and_z_at_300_k_w_per_m_k": [1.6, 1.79, 1.77], "by_temperature_w_per_m_k": {"100 K": 0.494, "150 K": 0.878, "200 K": 1.22, "250 K": 1.5, "300 K": 1.72, "400 K": 2.03, "500 K": 2.22, "600 K": 2.34}, "notes_on_the_results": {"cautions": ["In this cell, halving or doubling the Gaussian changes the value at 300 K by 11%.", "In this cell, halving or doubling the Gaussian changes the value at 100 K by 32%."]}}, "run_times": ["r²SCAN+rVV10 relaxation, perturbation theory and Allen–Feldman sums in our DFT code (100 atoms): 287 s on 16 vCPUs (AMD EPYC)."]}